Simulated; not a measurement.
{"formula": "V3Mo(PO4)6", "space_group": "P1", "property": "electric field gradients and quadrupole couplings", "method": {"name": "r²SCAN+U (U = 1 eV on V and 2.7 eV on Mo)", "program": "dft", "known_error": "In our tests on 74 crystals, none a known magnet or with a U, 83 quadrupole couplings lay typically 10% from the measured ones, but small ones can be far off, and in four salts with nearly degenerate d orbitals Fe's Mössbauer splittings were mostly 1.6 to 3 times too large."}, "notes": ["The gradients are for atoms at rest. Vzz is the tensor's principal value of largest size. A coupling is the size of eQVzz/h, for the isotope's tabulated quadrupole moment Q (Stone, IAEA, INDC(NDS)-0833, 2021). A site's number counts its element's sites in the structure's order.", "The gradients are those of the magnetic state, whose order, uneven filling of the orbitals or slight distortion can give a site a gradient or an asymmetry that the structure's symmetry forbids. Where it makes a site's atoms differ, the largest is given. An NQR line leaves out the hyperfine field of that order, which would split it.", "The remaining notes are on the crystal's structure and ground state.", "The gap in r²SCAN+U may be too narrow, but a U on Mo or W can also open a gap in a crystal that is really a metal.", "r²SCAN+U can choose the wrong magnetic order, or give one to a crystal that really has none.", "A U can give moments to a compound with one d electron that really has none, as it does the metal SrVO₃, and VO₂, whose ions really pair.", "With a U, an order of the d orbitals can distort a crystal far more than it really does."], "caution": "Some of these results are doubtful; see the notes after them.", "values": {"sites": {"V1": {"Vzz_1e21_V_per_m2": 7.92, "asymmetry": 0.09, "Vzz_axis": "towards a neighbouring O", "isotope": "51V", "quadrupole_coupling_size_MHz": 9.96, "highest_NQR_line_MHz": 2.13}, "V2": {"Vzz_1e21_V_per_m2": 1.37, "asymmetry": 0.59, "Vzz_axis": "towards a neighbouring O", "isotope": "51V", "quadrupole_coupling_size_MHz": 1.72, "highest_NQR_line_MHz": 0.356}, "V3": {"Vzz_1e21_V_per_m2": -1.02, "asymmetry": 0.96, "Vzz_axis": "at 13° to its shortest bond (to O)", "isotope": "51V", "quadrupole_coupling_size_MHz": 1.29, "highest_NQR_line_MHz": 0.248}, "Mo": {"Vzz_1e21_V_per_m2": -13.3, "asymmetry": 0.27, "isotope": "95Mo", "quadrupole_coupling_size_MHz": 7.08, "highest_NQR_line_MHz": 2.09}, "P1": {"Vzz_1e21_V_per_m2": -2.21, "asymmetry": 0.7}, "P2": {"Vzz_1e21_V_per_m2": 2.43, "asymmetry": 0.9}, "P3": {"Vzz_1e21_V_per_m2": -1.88, "asymmetry": 0.88}, "P4": {"Vzz_1e21_V_per_m2": 1.82, "asymmetry": 0.9}, "P5": {"Vzz_1e21_V_per_m2": 1.08, "asymmetry": 0.19}, "P6": {"Vzz_1e21_V_per_m2": 1.61, "asymmetry": 0.89}, "O1": {"Vzz_1e21_V_per_m2": 10.1, "asymmetry": 0.3, "isotope": "17O", "quadrupole_coupling_size_MHz": 6.23, "highest_NQR_line_MHz": 1.84}, "O2": {"Vzz_1e21_V_per_m2": 9.82, "asymmetry": 0.09, "isotope": "17O", "quadrupole_coupling_size_MHz": 6.08, "highest_NQR_line_MHz": 1.82}, "O3": {"Vzz_1e21_V_per_m2": 9.93, "asymmetry": 0.1, "isotope": "17O", "quadrupole_coupling_size_MHz": 6.15, "highest_NQR_line_MHz": 1.84}, "O4": {"Vzz_1e21_V_per_m2": 9.48, "asymmetry": 0.13, "isotope": "17O", "quadrupole_coupling_size_MHz": 5.87, "highest_NQR_line_MHz": 1.75}, "O5": {"Vzz_1e21_V_per_m2": 9.82, "asymmetry": 0.21, "isotope": "17O", "quadrupole_coupling_size_MHz": 6.08, "highest_NQR_line_MHz": 1.81}, "O6": {"Vzz_1e21_V_per_m2": 9.47, "asymmetry": 0.08, "isotope": "17O", "quadrupole_coupling_size_MHz": 5.86, "highest_NQR_line_MHz": 1.76}, "O7": {"Vzz_1e21_V_per_m2": 9.25, "asymmetry": 0.1, "isotope": "17O", "quadrupole_coupling_size_MHz": 5.72, "highest_NQR_line_MHz": 1.71}, "O8": {"Vzz_1e21_V_per_m2": 9.67, "asymmetry": 0.08, "isotope": "17O", "quadrupole_coupling_size_MHz": 5.99, "highest_NQR_line_MHz": 1.79}, "O9": {"Vzz_1e21_V_per_m2": 9.48, "asymmetry": 0.16, "isotope": "17O", "quadrupole_coupling_size_MHz": 5.87, "highest_NQR_line_MHz": 1.75}, "O10": {"Vzz_1e21_V_per_m2": 10.1, "asymmetry": 0.13, "isotope": "17O", "quadrupole_coupling_size_MHz": 6.25, "highest_NQR_line_MHz": 1.87}, "O11": {"Vzz_1e21_V_per_m2": 10.0, "asymmetry": 0.32, "isotope": "17O", "quadrupole_coupling_size_MHz": 6.19, "highest_NQR_line_MHz": 1.82}, "O12": {"Vzz_1e21_V_per_m2": 10.1, "asymmetry": 0.39, "isotope": "17O", "quadrupole_coupling_size_MHz": 6.25, "highest_NQR_line_MHz": 1.82}, "O13": {"Vzz_1e21_V_per_m2": 9.79, "asymmetry": 0.04, "isotope": "17O", "quadrupole_coupling_size_MHz": 6.06, "highest_NQR_line_MHz": 1.82}, "O14": {"Vzz_1e21_V_per_m2": 9.62, "asymmetry": 0.16, "isotope": "17O", "quadrupole_coupling_size_MHz": 5.96, "highest_NQR_line_MHz": 1.78}, "O15": {"Vzz_1e21_V_per_m2": 9.68, "asymmetry": 0.12, "isotope": "17O", "quadrupole_coupling_size_MHz": 5.99, "highest_NQR_line_MHz": 1.79}, "O16": {"Vzz_1e21_V_per_m2": 9.84, "asymmetry": 0.25, "isotope": "17O", "quadrupole_coupling_size_MHz": 6.09, "highest_NQR_line_MHz": 1.8}, "O17": {"Vzz_1e21_V_per_m2": 10.4, "asymmetry": 0.2, "isotope": "17O", "quadrupole_coupling_size_MHz": 6.42, "highest_NQR_line_MHz": 1.91}, "O18": {"Vzz_1e21_V_per_m2": 10.2, "asymmetry": 0.18, "isotope": "17O", "quadrupole_coupling_size_MHz": 6.29, "highest_NQR_line_MHz": 1.88}, "O19": {"Vzz_1e21_V_per_m2": 10.1, "asymmetry": 0.13, "isotope": "17O", "quadrupole_coupling_size_MHz": 6.26, "highest_NQR_line_MHz": 1.87}, "O20": {"Vzz_1e21_V_per_m2": 10.5, "asymmetry": 0.09, "isotope": "17O", "quadrupole_coupling_size_MHz": 6.53, "highest_NQR_line_MHz": 1.95}, "O21": {"Vzz_1e21_V_per_m2": 9.75, "asymmetry": 0.22, "isotope": "17O", "quadrupole_coupling_size_MHz": 6.03, "highest_NQR_line_MHz": 1.79}, "O22": {"Vzz_1e21_V_per_m2": 9.66, "asymmetry": 0.14, "isotope": "17O", "quadrupole_coupling_size_MHz": 5.98, "highest_NQR_line_MHz": 1.79}, "O23": {"Vzz_1e21_V_per_m2": 9.66, "asymmetry": 0.08, "isotope": "17O", "quadrupole_coupling_size_MHz": 5.98, "highest_NQR_line_MHz": 1.79}, "O24": {"Vzz_1e21_V_per_m2": 9.66, "asymmetry": 0.1, "isotope": "17O", "quadrupole_coupling_size_MHz": 5.98, "highest_NQR_line_MHz": 1.79}}}, "structure": {"cell": {"a": 8.342, "b": 8.363, "c": 8.672, "alpha": 90.19, "beta": 118.56, "gamma": 119.85}, "sites": [["V", "1a", 0, 0, 0], ["V", "1a", 0.006, 0.5035, 0.5094], ["V", "1a", 0.5623, 0.7744, 0.3469], ["Mo", "1a", 0.5726, 0.2789, 0.8537], ["P", "1a", 0.0565, 0.881, 0.6749], ["P", "1a", 0.0698, 0.6706, 0.1798], ["P", "1a", 0.5015, 0.3881, 0.1816], ["P", "1a", 0.5022, 0.6181, 0.678], ["P", "1a", 0.7803, 0.1027, 0.1784], ["P", "1a", 0.8012, 0.1719, 0.6821], ["O", "1a", 0.0195, 0.8215, 0.1393], ["O", "1a", 0.0375, 0.8873, 0.8419], ["O", "1a", 0.0857, 0.6389, 0.3606], ["O", "1a", 0.1029, 0.7251, 0.6626], ["O", "1a", 0.2353, 0.0732, 0.6882], ["O", "1a", 0.2782, 0.5453, 0.6534], ["O", "1a", 0.2997, 0.7477, 0.2128], ["O", "1a", 0.3168, 0.1913, 0.1592], ["O", "1a", 0.4565, 0.5435, 0.1999], ["O", "1a", 0.4736, 0.6408, 0.4931], ["O", "1a", 0.5257, 0.392, 0.0184], ["O", "1a", 0.5477, 0.4622, 0.7144], ["O", "1a", 0.6019, 0.1089, 0.011], ["O", "1a", 0.6199, 0.156, 0.7001], ["O", "1a", 0.6572, 0.9071, 0.2074], ["O", "1a", 0.6779, 0.8093, 0.8329], ["O", "1a", 0.684, 0.0086, 0.509], ["O", "1a", 0.7201, 0.4469, 0.3594], ["O", "1a", 0.8356, 0.8089, 0.4953], ["O", "1a", 0.908, 0.2696, 0.3509], ["O", "1a", 0.9078, 0.4789, 0.0248], ["O", "1a", 0.9197, 0.3662, 0.6498], ["O", "1a", 0.945, 0.1049, 0.1426], ["O", "1a", 0.9777, 0.1701, 0.8529]], "relaxed_in": "r²SCAN+U (U = 1 eV on V and 2.7 eV on Mo)", "starting_structure": "a guess, made by putting other elements into a known structure and scaling its cell"}, "ground_state": {"method": "r²SCAN+U", "program": "dft", "energy_above_hull_meV_per_atom": 29, "magnetic_order": "ferromagnetic"}, "notes_on_the_results": {"notes": ["By Löwdin's projections, V1's d orbitals hold 3.02 electrons, and dxy + dx²−y² − (dxz + dyz)/2 − dz² is +0.61, with z along the axis of Vzz; V2's d orbitals hold 3.04 electrons, and dxy + dx²−y² − (dxz + dyz)/2 − dz² is +0.01, with z along the axis of Vzz; V3's d orbitals hold 3.04 electrons, and dxy + dx²−y² − (dxz + dyz)/2 − dz² is −0.01, with z along the axis of Vzz. These counts move charge from anions to cations, so they compare only between sites with like neighbours, and to about 0.03 electron. A positive imbalance makes Vzz more positive, but uneven p orbitals, which aren't counted, often outweigh it.", "Where the asymmetry is near 1, Vzz's sign and axis say little.", "The remaining notes are on the crystal's structure and ground state.", "The crystal's relaxation began in space group R3 with 34 atoms in the primitive cell, and didn't keep that symmetry.", "Started from a learned potential's guess instead, DFT relaxes the crystal into another form, with space group P1 and 13.03 Å³ per atom, which is 12 meV per atom lower, and which the energy above the hull doesn't count.", "The electrons with a U may settle in several states, and this is the lowest that a search found in this cell."]}, "run_times": {"this_property": ["r²SCAN+U single point with electric field gradients (34 atoms, 192 k-points, spin-polarised): 5.6 min on 16 vCPUs (AMD EPYC).", "r²SCAN+U single point (34 atoms, 192 k-points, spin-polarised): 6.5 min on 16 vCPUs (AMD EPYC).", "Together these used 3.2 vCPU-hours."]}}